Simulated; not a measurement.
{"formula": "Ti5Mn4Co", "space_group": "P4/mmm", "property": "magnetic ground state among collinear orders", "method": {"name": "r²SCAN", "program": "dft", "known_error": "On metals of V to Ni other than oxides and halides in our tests, it told rightly whether a magnet has a net moment or is an antiferromagnet in 82 of 96, made strong magnets' net moments 14% too large on average, and gave moments to 13 of 22 that have no magnetic order. Its competing phases and elements may have used any of our builds. Put on one zero, their energies agreed within 0.13 meV per atom in nine of ten, but about one magnetic run in fifty ended in another state."}, "notes": ["The moments are spins alone, and a site's is that within a sphere whose radius is about 0.4 of its atom's shortest bond.", "A label such as Ti1 counts that element's sites, in the structure's order.", "Moments that are too large can reverse the polarisation's sign, as they do in iron.", "r²SCAN puts the magnetic metals Cr, Fe and Co too low in energy beside many of their compounds, so one that has been made can seem unstable, most of all where that element is among its competing phases.", "In our tests r²SCAN made most magnetic metals' net moments too large, a few by over half. A weak moment can be several times too large, and even a large one may not be real."], "caution": "Some of these results are doubtful; see the notes after them.", "values": {"magnetic_order": "ferrimagnetic", "kind_of_order_is_decided_in_this_method": false, "net_moment_μB_per_formula_unit": 2.32, "magnetisation_T": 0.2, "site_moments_μB": {"Ti1": -0.81, "Ti2": -0.62, "Ti3": -0.13, "Mn1": 2.13, "Mn2": 1.07, "Co": -1.07}, "spin_polarisation_at_fermi_level_percent": -74, "list_of_orders": [{"order": "the ground state's order (spins opposed in all of the Mn1–Ti1 pairs at 2.60 Å and all of the Co–Mn2 pairs at 2.95 Å)", "energy_meV_per_magnetic_atom": -2.6}, {"order": "spins opposed in all of the Mn1–Ti1 pairs at 2.60 Å and none of the Co–Mn2 pairs at 2.95 Å", "energy_meV_per_magnetic_atom": 0}, {"order": "spins opposed in half of the Co–Mn2 pairs at 2.95 Å (no moment on Ti)", "energy_meV_per_magnetic_atom": 27}]}, "structure": {"cell": {"a": 2.996, "c": 14.975}, "sites": [["Ti", "1a", 0, 0, 0], ["Ti", "2g", 0, 0, 0.2058], ["Ti", "2g", 0, 0, 0.3998], ["Mn", "2h", 0.5, 0.5, 0.1012], ["Mn", "2h", 0.5, 0.5, 0.3031], ["Co", "1d", 0.5, 0.5, 0.5]], "relaxed_in": "r²SCAN", "starting_structure": "a calculated one from the Alexandria database"}, "ground_state": {"method": "r²SCAN", "program": "dft", "energy_above_hull_meV_per_atom": 6}, "notes_on_the_results": {"notes": ["By their coarse meshes of k-points, the list's energies can be several meV off.", "The polarisation is averaged over about 0.1 eV, and is negative since it favours the minority spin.", "The magnetic order is undecided, since the lowest states are too close to rank with confidence. One of them has a net moment of 2.9 μB per formula unit, and the values are for another. Spins are opposed in all of the Co–Mn2 pairs at 2.95 Å and in none of the Co–Co pairs at 3.00 Å.", "This is the lowest state found from 42 collinear starts. The list's distances and energies, per Mn or Co atom, are from rougher runs with fewer k-points, on the structure relaxed from parallel spins. With the full k-points, and relaxed only where that promised a gain, this state lies 3.1 meV per Mn or Co atom below the state that parallel spins led to. Relaxing this order promised next to no gain, so its structure is the one to which the parallel start relaxed. Some spins of a parallel start turned over by themselves, so there is no relaxed parallel state to compare with. The list leaves out further states, from +80 up."]}}